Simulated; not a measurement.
{"formula": "CaZn(SO4)2", "space_group": "C2/m", "property": "infrared spectrum", "method": {"name": "r²SCAN, from the harmonic vibrations at Γ and the Born charges", "program": "dft", "known_error": "In our tests of r²SCAN on 200 measured infrared and Raman lines of 41 crystals, half of the frequencies were within 1.6% and nine in ten within 7%, soft ones worst, but no intensity was compared with a measurement."}, "notes": ["By symmetry, the optical modes are 9Ag + 6Bg, seen in Raman spectra alone; and 7Au + 11Bu, seen in infrared spectra alone.", "Only a few kinds of bond are examined in naming a mode's motion, so it may also stretch others.", "The lines are at their harmonic, transverse frequencies, and a negative one is imaginary. Stability away from Γ wasn't calculated. Intensities are areas, averaged over directions and for a mole of the formula as it's written. A relative one has the largest as 100, and is null where symmetry forbids the line. Brackets give the direction of the field that is absorbed. Only the main shares of the kinetic energy are given.", "The remaining notes are on the crystal's structure and ground state.", "The gap in r²SCAN is typically 20 to 30% too narrow, by our tests."], "caution": "Some of these results are doubtful; see the notes after them.", "values": {"infrared_active_lines": 18, "strongest_line_cm-1": null, "as_calculated_for_the_unstable_structure": {"strongest_line_cm-1": 1035, "its_intensity_km_per_mol": 2207, "total_intensity_km_per_mol": 7687, "highest_polar_longitudinal_frequency_cm-1": 1269, "lines": [{"frequency_cm-1": -46, "symmetry": "Au (∥ b)", "relative_intensity": 3, "raman_active": false, "kinetic_energy": "O 69%, Ca 30%", "motion": "turns SO₄ groups"}, {"frequency_cm-1": 102, "symmetry": "Au (∥ b)", "relative_intensity": 3, "raman_active": false, "kinetic_energy": "Zn 60%, O 26%"}, {"frequency_cm-1": 133, "symmetry": "Bg", "relative_intensity": null, "raman_active": true, "kinetic_energy": "O 100%", "motion": "turns SO₄ groups"}, {"frequency_cm-1": 135, "symmetry": "Bu (⊥ b)", "relative_intensity": 2, "raman_active": false, "kinetic_energy": "O 46%, Zn 29%, Ca 24%"}, {"frequency_cm-1": 137, "symmetry": "Ag", "relative_intensity": null, "raman_active": true, "kinetic_energy": "O 76%, S 24%", "motion": "shifts SO₄ groups"}, {"frequency_cm-1": 156, "symmetry": "Ag", "relative_intensity": null, "raman_active": true, "kinetic_energy": "O 69%, S 31%", "motion": "shifts SO₄ groups"}, {"frequency_cm-1": 162, "symmetry": "Bu (⊥ b)", "relative_intensity": 5, "raman_active": false, "kinetic_energy": "Zn 46%, Ca 31%"}, {"frequency_cm-1": 171, "symmetry": "Bg", "relative_intensity": null, "raman_active": true, "kinetic_energy": "O 74%, S 26%", "motion": "shifts SO₄ groups"}, {"frequency_cm-1": 186, "symmetry": "Au (∥ b)", "relative_intensity": 12, "raman_active": false, "kinetic_energy": "O 73%, Zn 17%", "motion": "turns SO₄ groups"}, {"frequency_cm-1": 210, "symmetry": "Bu (⊥ b)", "relative_intensity": 15, "raman_active": false, "kinetic_energy": "Ca 41%, Zn 28%, O 27%"}, {"frequency_cm-1": 215, "symmetry": "Au (∥ b)", "relative_intensity": 8, "raman_active": false, "kinetic_energy": "O 65%, Ca 35%"}, {"frequency_cm-1": 248, "symmetry": "Bg", "relative_intensity": null, "raman_active": true, "kinetic_energy": "O 96%", "motion": "turns SO₄ groups"}, {"frequency_cm-1": 285, "symmetry": "Bu (⊥ b)", "relative_intensity": 4, "raman_active": false, "kinetic_energy": "Ca 60%, Zn 29%"}, {"frequency_cm-1": 297, "symmetry": "Bu (⊥ b)", "relative_intensity": 11, "raman_active": false, "kinetic_energy": "O 60%, Zn 22%, Ca 15%", "motion": "stretches Zn–O"}, {"frequency_cm-1": 299, "symmetry": "Ag", "relative_intensity": null, "raman_active": true, "kinetic_energy": "O 85%", "motion": "turns SO₄ groups"}, {"frequency_cm-1": 439, "symmetry": "Ag", "relative_intensity": null, "raman_active": true, "kinetic_energy": "O 100%", "motion": "bends SO₄ groups"}, {"frequency_cm-1": 452, "symmetry": "Bu (⊥ b)", "relative_intensity": 3, "raman_active": false, "kinetic_energy": "O 98%", "motion": "bends SO₄ groups"}, {"frequency_cm-1": 478, "symmetry": "Au (∥ b)", "relative_intensity": 0, "raman_active": false, "kinetic_energy": "O 100%", "motion": "bends SO₄ groups"}, {"frequency_cm-1": 483, "symmetry": "Bg", "relative_intensity": null, "raman_active": true, "kinetic_energy": "O 100%", "motion": "bends SO₄ groups"}, {"frequency_cm-1": 590, "symmetry": "Bu (⊥ b)", "relative_intensity": 6, "raman_active": false, "kinetic_energy": "O 74%, S 26%", "motion": "bends SO₄ groups"}, {"frequency_cm-1": 593, "symmetry": "Ag", "relative_intensity": null, "raman_active": true, "kinetic_energy": "O 75%, S 25%", "motion": "bends SO₄ groups"}, {"frequency_cm-1": 594, "symmetry": "Au (∥ b)", "relative_intensity": 4, "raman_active": false, "kinetic_energy": "O 71%, S 27%", "motion": "bends SO₄ groups"}, {"frequency_cm-1": 595, "symmetry": "Bg", "relative_intensity": null, "raman_active": true, "kinetic_energy": "O 74%, S 26%", "motion": "bends SO₄ groups"}, {"frequency_cm-1": 656, "symmetry": "Bu (⊥ b)", "relative_intensity": 12, "raman_active": false, "kinetic_energy": "O 75%, S 24%", "motion": "bends SO₄ groups"}, {"frequency_cm-1": 674, "symmetry": "Ag", "relative_intensity": null, "raman_active": true, "kinetic_energy": "O 83%, S 17%", "motion": "bends SO₄ groups"}, {"frequency_cm-1": 994, "symmetry": "Bu (⊥ b)", "relative_intensity": 9, "raman_active": false, "kinetic_energy": "O 93%", "motion": "stretches S–O"}, {"frequency_cm-1": 1000, "symmetry": "Ag", "relative_intensity": null, "raman_active": true, "kinetic_energy": "O 93%", "motion": "stretches S–O"}, {"frequency_cm-1": 1019, "symmetry": "Bg", "relative_intensity": null, "raman_active": true, "kinetic_energy": "O 56%, S 44%", "motion": "stretches S–O antisymmetrically"}, {"frequency_cm-1": 1035, "symmetry": "Au (∥ b)", "relative_intensity": 100, "raman_active": false, "kinetic_energy": "O 54%, S 45%", "motion": "stretches S–O antisymmetrically"}, {"frequency_cm-1": 1105, "symmetry": "Bu (⊥ b)", "relative_intensity": 76, "raman_active": false, "kinetic_energy": "O 62%, S 38%", "motion": "stretches S–O antisymmetrically"}, {"frequency_cm-1": 1108, "symmetry": "Ag", "relative_intensity": null, "raman_active": true, "kinetic_energy": "O 63%, S 37%", "motion": "stretches S–O antisymmetrically"}, {"frequency_cm-1": 1178, "symmetry": "Bu (⊥ b)", "relative_intensity": 72, "raman_active": false, "kinetic_energy": "O 60%, S 40%", "motion": "stretches S–O antisymmetrically"}, {"frequency_cm-1": 1240, "symmetry": "Ag", "relative_intensity": null, "raman_active": true, "kinetic_energy": "O 56%, S 44%", "motion": "stretches S–O antisymmetrically"}]}}, "structure": {"cell": {"a": 7.987, "b": 5.249, "c": 7.062, "beta": 92.79}, "sites": [["Ca", "2a", 0, 0, 0], ["Zn", "2c", 0, 0, 0.5], ["S", "4i", 0.3626, 0, 0.7288], ["O", "4i", 0.2468, 0, 0.5628], ["O", "4i", 0.2806, 0, 0.9106], ["O", "8j", 0.0287, 0.2682, 0.276]], "relaxed_in": "r²SCAN", "starting_structure": "a calculated one, made by putting other elements into a structure from the Materials Project or the Crystallography Open Database and relaxing it with the learned potential PET-OMat"}, "ground_state": {"method": "r²SCAN", "program": "dft", "energy_above_hull_meV_per_atom": 16, "magnetic_order": "none"}, "notes_on_the_results": {"notes": ["No line or strength counts as a value, since the structure is unstable.", "The Born charges, as means over directions and each element's atoms, are 2.56 for Ca, 2.52 for Zn, 3.72 for S and −1.57 for O. A line's dipole needn't follow from the mean Born charges, since their principal values run from −2.73 to −0.91 for O.", "An imaginary frequency means that in r²SCAN the crystal would distort along that vibration. Moving the atoms along the vibration at 46i cm⁻¹ would lower the space group to C2."]}, "run_times": {"this_property": ["r²SCAN DFPT Γ-point phonons, permittivity and Born charges with their ground state (12 atoms, 60 k-points, further k-points of its own for the field's response): 13 s on 16 vCPUs (AMD EPYC)."]}}